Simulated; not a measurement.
{"formula": "Au0.476Pt0.524Al2", "space_group": "Fm-3m", "property": "random alloy", "of": {"alloy": "Au1-xPtxAl2", "x": 0.524}, "method": {"name": "r²SCAN on a special quasirandom cell of 63 atoms, at 0 K and without the entropy of mixing", "program": "The DFT code, and icet 4.0 for the arrangement", "known_error": "We have no test on such alloys, and in our tests on eight alloys of two metals, the mixing energy missed the measured or fitted one by 17 meV per atom on average, and by 48 in Cu–Au."}, "notes": ["Neither end member was found to have moments, and the cell was calculated without spin.", "The distances are means over each shared site's 8 nearest atoms.", "The formation energy is relative to fcc Au, fcc Pt and fcc Al."], "values": {"mixing_energy_meV_per_atom": -7.9, "interaction_parameter_eV_per_shared_site": -0.095, "formation_energy_eV_per_atom": -0.744, "density_g_per_cm3": 7.85, "volume_Å3_per_atom": 17.63, "volume_above_vegards_law_percent": 0.2, "mean_nearest_neighbour_distances_Å": {"Au–Al": 2.61, "Pt–Al": 2.55}}, "structure": {"cell": {"a": 5.959}, "sites": [[{"Au": 0.476, "Pt": 0.524}, "4a", 0, 0, 0], ["Al", "8c", 0.25, 0.25, 0.25]], "relaxed_in": "r²SCAN", "starting_structure": "one between the relaxed AuAl2 and PtAl2, both begun in the structure of AuAl2, which is a measured one from the Crystallography Open Database"}, "ground_state": {"method": "r²SCAN", "program": "dft", "energy_above_hull_meV_per_atom": 2}, "notes_on_the_results": {"notes": ["Among measured and predicted phases the hull is of PtAuAl4 (P4/mmm) and PtAl2 (Fm-3m), and lies 10 meV per atom below the end members in this structure, from which the mixing energy is taken.", "The mixing energy takes the end members on the cell's own k-points, and would be −7.8 meV per atom with them on their usual meshes. In our tests on small cells of metals, the k-points left errors of up to 4 meV per atom in the mixing energy.", "The structure is the supercell's average, in AuAl2's symmetry, and the atoms lie up to 0.08 Å from its sites. A learned potential took the relaxation's first steps, and DFT finished it."]}, "run_times": {"this_property": ["r²SCAN single point, 4 runs (3 atoms): from 3 s (8×8×8 k-mesh, light settings) to 5 s (6×6×6 k-mesh, spin-polarised) on 4 vCPUs (AMD EPYC), summing to 15 s.", "r²SCAN relaxation, 2 runs (3 atoms): 6 s (9×9×9 k-mesh, 5 steps) and 7 s (16×16×16 k-mesh, 4 steps) on 4 vCPUs (AMD EPYC).", "r²SCAN single point with band energies (3 atoms, 9×9×9 k-mesh, bands at 145 k-points): 4 s on 4 vCPUs (AMD EPYC).", "r²SCAN single point with density of states (3 atoms, 14×14×14 k-mesh): 5 s on 4 vCPUs (AMD EPYC).", "r²SCAN+SOC single point with density of states (3 atoms, 14×14×14 k-mesh): 4 s on 16 vCPUs (AMD EPYC).", "The learned potential PET-MAD, first guess at the structure, which DFT may not use (3 atoms): 12 s on 4 vCPUs (AMD EPYC).", "r²SCAN single point, 6 runs (3 atoms): from 2 s (9×9×9 k-mesh, spin-polarised, light settings) to 39 s (2,100 k-points) on 4 vCPUs (Intel Xeon), summing to 89 s.", "r²SCAN single point (63 atoms, 100 k-points): 1.7 min on 16 vCPUs (AMD EPYC).", "r²SCAN relaxation (3 atoms, 9×9×9 k-mesh, 5 steps): 8 s on 4 vCPUs (Intel Xeon).", "r²SCAN relaxation (3 atoms, 16×16×16 k-mesh, 4 steps): 3 s on one H100 GPU.", "r²SCAN relaxation (63 atoms, 48 k-points, 4 steps): 4.2 min on 16 vCPUs (Intel Xeon).", "r²SCAN single point with band energies (3 atoms, 1,024 k-points, bands at 145 k-points): 3 s on 4 vCPUs (AMD EPYC 9R45).", "The learned potential PET-MAD, relaxations of the shaken end members, with the choice of their supercell (63 atoms): 29 s on 4 vCPUs (AMD EPYC).", "icet and the learned potential PET-MAD, search for a special quasirandom structure, and its relaxation to start DFT from (63 atoms): 26 s on 4 vCPUs (AMD EPYC).", "Together these used 1.8 vCPU-hours and 3 s of an H100.", "Of these, the runs added for a random alloy's supercell (methods run: r²SCAN, a learned potential) used 1.8 vCPU-hours and 3 s of an H100.", "A calculation may also rest on runs that weren't added for it.", "Its runs, timed or not, include those on its pure end members."]}}